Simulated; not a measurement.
{"material": "amorphous Si₇Ge₅Te₆₁Se₂₇", "family": "selector and phase-change alloys", "design": {"base": "Te", "second": "Se", "second_percent": 27, "third": "Si", "third_percent": 7, "fourth": "Ge", "fourth_percent": 5}, "nominal_atomic_percent": {"Ge": 5.0, "Se": 27.0, "Si": 7.0, "Te": 61.0}, "method": "One cell of this glass, which learned potentials quenched from the melt and DFT then relaxed. One cell's values scatter about the glass's. The melts were cooled under a load, which was chosen to bring six trial glasses near their measured densities. So fast a quench leaves more disorder than a real glass has, and the composition may really crystallise or unmix. VASP then calculated the cells in r²SCAN+rVV10 at one k-point, without spin. A learned potential proposes how the ions follow a strain or a field, and directions in which it slides are pinned. That can leave one cell's modulus a fifth too high. The moduli are Voigt's averages, an upper bound. Neighbours are counted within 0.4 Å of the sum of their covalent radii but not across four-membered rings, and their means are over the atoms. The mean bond length averages each kind of bond's median. The formation energy is from the elements' crystals and molecules, with no correction. The electrons' responses are plain r²SCAN's. The spectrum is of independent electrons on a finer mesh, with the empty bands raised by HSE06's shift. Tauc's line is fitted where α is 100,000 to 400,000 per cm. The index is at 1550 nm, from that spectrum alone. The index leaves out the defects' absorption, below the Tauc gap or under 0.25 eV in r²SCAN. A nearly gapless cell's index can be a fifth from the others'.", "check_against_measurements": {"summary": "Against measurements on chalcogenide films and glasses, this method's mean error, and its root-mean-square error in a change, were: density 3% low and 4% (32 cases, and 1 with no value); Young's modulus 14% low and 20% (32 cases); index 7% high and 11% (18 cases); dielectric constant κ 4% high and 24% (8 cases, and 2 with no value); Tauc gap 22% low and 29% (27 cases). Over amorphous materials of all sorts, they were 1% high and 2% for 50 bond lengths, and 1% high and 13% for 53 coordination numbers. Between like materials the Tauc gap did no better than predicting no change. There were too few cases to judge dielectric constant κ. No formation energy or thermal conductivity was compared.", "properties": {"density": {"bar": "met", "least_change_taken_as_resolved": "10%"}, "Young's modulus": {"bar": "missed, with an error in a change of 20%, against a bar of 13% and 44% for predicting no change", "least_change_taken_as_resolved": "22%"}, "refractive index": {"bar": "missed, with an error in a change of 11%, against a bar of 3.5% and 22% for predicting no change", "least_change_taken_as_resolved": "13%"}, "mean bond length": {"bar": "missed, with an error in a change of 2.7% among films, against a bar of 2% and 22% for predicting no change", "least_change_taken_as_resolved": "4%"}, "mean coordination number": {"bar": "missed, with an error in a change of 13% (15% among films), against a bar of 10% and 69% for predicting no change", "least_change_taken_as_resolved": "17%"}}, "failed": {"Tauc gap, between like materials": "an error in a change of 29%, against a bar of 9% and 24% for predicting no change"}}, "atoms_in_the_cell": {"Ge": 5, "Se": 27, "Si": 7, "Te": 61}, "density_g_per_cm3": 5.027, "youngs_modulus_gpa": 14.704, "mean_coordination": 2.34, "mean_bond_length_angstrom": 2.605, "formation_energy_ev_per_atom": -0.011, "bulk_modulus_gpa": 12.946, "shear_modulus_gpa": 5.609, "failures": [], "structure_from_the_learned_potential": {"cubic_cell_side_angstrom": 15.046, "positions_angstrom": {"Ge": [[12.903, 5.938, 8.844], [9.795, 10.258, 14.604], [7.722, 5.729, 11.393], [3.113, 14.573, 1.831], [6.49, 12.965, 9.48]], "Se": [[10.962, 10.696, 1.598], [11.982, 5.709, 6.643], [11.522, 4.778, 10.428], [12.687, 9.383, 7.331], [12.623, 7.49, 0.863], [11.221, 9.962, 12.66], [0.393, 9.101, 2.612], [11.779, 8.507, 4.145], [9.11, 7.537, 10.628], [0.311, 11.871, 5.942], [14.159, 11.237, 14.562], [15.01, 14.191, 11.256], [11.347, 13.852, 15.008], [11.131, 13.565, 10.138], [0.082, 14.831, 14.486], [8.262, 11.931, 14.0], [9.202, 8.424, 6.88], [4.626, 11.83, 8.472], [6.091, 6.179, 12.984], [1.079, 6.31, 0.097], [13.901, 12.951, 2.538], [10.516, 5.077, 3.074], [14.199, 5.629, 3.337], [10.607, 13.532, 3.985], [6.638, 5.095, 9.356], [12.896, 1.87, 1.502], [2.38, 12.385, 1.04]], "Si": [[12.159, 6.598, 2.922], [12.542, 12.141, 0.893], [0.205, 12.887, 0.675], [11.347, 7.863, 6.29], [12.934, 0.449, 14.796], [14.772, 7.164, 1.647], [10.383, 7.831, 12.514]], "Te": [[5.435, 14.365, 11.456], [4.881, 5.482, 2.711], [2.577, 12.781, 5.065], [5.447, 1.737, 10.095], [12.059, 14.985, 6.614], [2.978, 8.566, 2.389], [4.888, 9.288, 9.028], [6.073, 8.494, 1.562], [1.567, 8.812, 12.871], [2.616, 2.165, 10.566], [7.272, 12.113, 5.928], [3.538, 7.871, 6.566], [6.452, 9.637, 11.509], [2.444, 11.321, 11.987], [2.938, 4.554, 12.04], [2.582, 3.943, 2.873], [0.177, 4.696, 8.963], [12.41, 6.229, 12.353], [8.465, 3.851, 8.015], [6.94, 12.829, 1.17], [4.704, 1.654, 5.392], [12.221, 1.65, 12.683], [14.319, 2.74, 7.287], [14.496, 3.87, 0.507], [5.132, 14.077, 3.393], [8.386, 6.919, 2.914], [1.749, 4.596, 5.434], [9.897, 11.577, 5.534], [7.784, 6.681, 5.566], [9.533, 14.745, 11.97], [7.424, 10.59, 2.684], [8.656, 1.503, 9.789], [2.727, 14.82, 8.51], [1.857, 0.45, 5.55], [9.065, 3.632, 12.353], [12.753, 8.395, 9.745], [14.62, 3.137, 12.87], [1.189, 7.811, 10.316], [6.573, 3.344, 2.08], [3.546, 3.102, 14.739], [3.543, 6.382, 9.857], [7.507, 0.753, 14.216], [3.899, 3.78, 6.974], [8.767, 0.347, 4.318], [3.932, 9.869, 4.611], [0.959, 10.649, 8.107], [9.922, 4.453, 14.956], [3.677, 0.381, 14.459], [0.805, 8.139, 6.78], [6.333, 3.434, 13.628], [4.904, 11.322, 13.165], [7.195, 3.049, 4.774], [8.297, 11.318, 10.344], [13.041, 12.611, 11.517], [8.893, 7.794, 14.574], [0.275, 13.638, 8.746], [10.6, 2.037, 5.553], [9.511, 1.85, 0.786], [1.11, 0.857, 2.791], [12.546, 1.343, 8.93], [7.731, 14.355, 7.67]]}}, "structure_relaxed_by_dft": {"cubic_cell_side_angstrom": 15.125, "positions_angstrom": {"Ge": [[12.936, 6.035, 8.946], [9.792, 10.401, 14.67], [7.813, 5.688, 11.642], [3.176, 14.638, 1.776], [6.284, 12.9, 9.435]], "Se": [[10.978, 10.977, 1.547], [11.912, 5.788, 6.777], [11.619, 4.879, 10.596], [12.85, 9.416, 7.388], [12.714, 7.719, 0.962], [11.213, 10.063, 12.731], [0.545, 9.228, 2.617], [11.711, 8.677, 4.273], [9.118, 7.56, 10.925], [0.348, 11.82, 5.948], [14.209, 11.41, 14.548], [15.03, 14.048, 11.287], [11.444, 14.101, 14.937], [11.249, 13.618, 9.899], [0.158, 14.996, 14.527], [8.272, 12.031, 13.931], [9.229, 8.551, 7.076], [4.306, 11.745, 8.675], [6.067, 6.034, 13.198], [1.038, 6.359, 0.209], [13.944, 13.108, 2.448], [10.635, 5.251, 3.181], [14.268, 5.877, 3.507], [10.292, 13.524, 3.884], [6.945, 4.924, 9.555], [12.871, 1.907, 1.477], [2.369, 12.481, 0.962]], "Si": [[12.272, 6.86, 3.028], [12.584, 12.353, 0.771], [0.203, 13.037, 0.606], [11.352, 7.978, 6.447], [13.1, 0.571, 14.816], [14.863, 7.341, 1.744], [10.48, 7.891, 12.732]], "Te": [[5.471, 14.361, 11.516], [4.851, 6.068, 2.455], [2.595, 12.752, 4.976], [5.085, 1.724, 10.32], [12.255, 15.015, 6.379], [3.116, 8.475, 1.987], [4.979, 9.224, 8.856], [6.03, 8.504, 0.77], [1.384, 8.88, 12.867], [2.319, 2.076, 10.668], [6.968, 12.055, 5.75], [3.898, 8.104, 6.146], [6.298, 9.593, 11.493], [2.33, 11.356, 12.073], [2.975, 4.5, 11.972], [2.789, 4.248, 3.09], [0.113, 4.728, 8.969], [12.485, 6.26, 12.566], [8.832, 3.475, 8.411], [6.994, 12.856, 1.032], [4.688, 1.643, 5.495], [12.612, 1.86, 12.682], [14.44, 2.904, 7.1], [14.541, 3.968, 0.707], [5.155, 14.024, 3.336], [8.511, 6.725, 3.371], [1.915, 4.815, 5.588], [9.589, 11.485, 5.39], [7.998, 6.472, 6.028], [9.953, 15.059, 11.662], [7.359, 10.379, 2.255], [8.216, 1.159, 9.88], [2.665, 14.615, 8.611], [1.921, 0.321, 5.59], [9.197, 3.62, 12.582], [12.816, 8.515, 9.796], [14.849, 3.46, 13.1], [1.244, 7.816, 10.319], [6.589, 3.33, 2.303], [3.72, 3.158, 14.985], [3.663, 6.442, 10.03], [7.98, 0.82, 14.712], [3.851, 3.57, 7.253], [8.679, 0.304, 4.376], [4.145, 9.992, 4.15], [1.012, 10.492, 8.064], [10.263, 4.526, 14.963], [3.866, 0.47, 14.533], [1.189, 8.06, 6.639], [6.43, 3.416, 13.922], [4.829, 11.304, 13.178], [7.195, 3.244, 5.008], [8.128, 11.275, 10.272], [12.98, 12.562, 11.462], [9.232, 7.851, 14.944], [0.223, 13.48, 8.757], [10.435, 1.93, 5.829], [9.248, 2.347, 1.452], [1.254, 0.884, 2.846], [12.86, 1.227, 8.712], [7.459, 14.2, 7.491]]}}, "run_times": ["melt and quench on a learned NEP in LAMMPS, and an anneal on PET-MAD-S 1.6, 6 runs (100 atoms): 775 to 831 s each on 4 vCPUs (AMD EPYC).", "r²SCAN+rVV10 relaxation in VASP, 6 runs (100 atoms): 491 to 3,501 s each on 16 vCPUs (AMD EPYC, Intel Xeon).", "r²SCAN response to a field in VASP, with no result, 2 runs: 113 to 9,838 s each on 16 vCPUs (AMD EPYC).", "r²SCAN+rVV10 elastic constants in VASP, 6 runs (100 atoms): 1,067 to 1,916 s each on 16 vCPUs (AMD EPYC, Intel Xeon).", "HSE06 levels in VASP, 4 runs (100 atoms): 156 to 204 s each on 16 vCPUs (AMD EPYC, Intel Xeon).", "r²SCAN optical spectrum in VASP, 4 runs (100 atoms): 441 to 753 s each on 16 vCPUs (AMD EPYC).", "r²SCAN response to a field in VASP, 2 runs (100 atoms): 2,031 to 6,487 s each on 16 vCPUs (AMD EPYC).", "a step, with no result: 345 s on 16 vCPUs (AMD EPYC)."]}